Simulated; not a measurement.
{"formula": "LiZr2(AsO4)3", "space_group": "R-3c", "property": "electric field gradients and quadrupole couplings", "method": {"name": "r²SCAN", "program": "dft", "known_error": "In our tests on 74 crystals, 83 quadrupole couplings of various elements lay typically 10% from the measured ones, and within 25% four times in five, though small ones can be far off."}, "notes": ["The gradients are for atoms at rest. Vzz is the tensor's principal value of largest size. A coupling is the size of eQVzz/h, for the isotope's tabulated quadrupole moment Q (Stone, IAEA, INDC(NDS)-0833, 2021). A site's number counts its element's sites in the structure's order.", "The remaining notes are on the crystal's structure and ground state.", "A real form can lie above another if it is made at high pressure or temperature. DFT can also misrank two forms, as r²SCAN puts rutile above anatase, and hcp Co above bcc.", "The gap in r²SCAN is typically 20 to 30% too narrow, by our tests."], "caution": "The crystal's structure or ground state is in some doubt; see the notes after the results.", "values": {"sites": {"Li": {"Vzz_1e21_V_per_m2": 0.019, "asymmetry": 0.0, "isotope": "7Li", "quadrupole_coupling_size_MHz": 0.018, "highest_NQR_line_MHz": 0.009}, "Zr": {"Vzz_1e21_V_per_m2": -0.86, "asymmetry": 0.0, "isotope": "91Zr", "quadrupole_coupling_size_MHz": 3.67, "highest_NQR_line_MHz": 1.1}, "As": {"Vzz_1e21_V_per_m2": 2.45, "asymmetry": 0.01, "Vzz_axis": "at 38° to its shortest bond (to O)", "isotope": "75As", "quadrupole_coupling_size_MHz": 18.5, "highest_NQR_line_MHz": 9.23}, "O1": {"Vzz_1e21_V_per_m2": 12.7, "asymmetry": 0.02, "isotope": "17O", "quadrupole_coupling_size_MHz": 7.84, "highest_NQR_line_MHz": 2.35}, "O2": {"Vzz_1e21_V_per_m2": 13.1, "asymmetry": 0.23, "isotope": "17O", "quadrupole_coupling_size_MHz": 8.13, "highest_NQR_line_MHz": 2.41}}}, "structure": {"cell": {"a": 9.205, "c": 22.167}, "sites": [["Li", "6b", 0, 0, 0], ["Zr", "12c", 0, 0, 0.1404], ["As", "18e", 0.2947, 0, 0.25], ["O", "36f", 0.0038, 0.1902, 0.3113], ["O", "36f", 0.0186, 0.1809, 0.9229]], "relaxed_in": "r²SCAN", "starting_structure": "a calculated one from the Materials Project"}, "ground_state": {"method": "r²SCAN", "program": "dft", "energy_above_hull_meV_per_atom": 16, "magnetic_order": "none"}, "notes_on_the_results": {"notes": ["Among the atoms of As, Vzz lies along 3 different directions.", "By Löwdin's projections, As's p orbital along the axis of Vzz holds 0.64 electrons, and the two across it 0.65 each on average. These counts move charge from anions to cations, so they compare only between sites with like neighbours, and to about 0.03 electron. In our tests an imbalance of under 0.2 electron followed the gradient poorly.", "The remaining notes are on the crystal's structure and ground state.", "The crystal lies 16 meV per atom above another structure of this formula, one from the Materials Project in space group P2_1/c."]}, "run_times": {"this_property": ["r²SCAN single point with electric field gradients (36 atoms, 4×4×4 k-mesh): 10 s on 16 vCPUs (AMD EPYC).", "r²SCAN single point (36 atoms, 4×4×4 k-mesh): 16 s on 16 vCPUs (AMD EPYC).", "Together these used 6.9 vCPU-minutes."]}}